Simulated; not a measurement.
{"formula": "Ba3SrBi6Se13", "space_group": "P2_1/m", "property": "orbital make-up of the electronic states", "method": {"name": "r²SCAN+rVV10, with Löwdin's projections of the states", "program": "our DFT code", "known_error": "In our tests on 61 crystals, our DFT code and VASP agreed within 0.05 eV on a centre and 1 point on a share nine times in ten, but another choice of orbitals often changes a share by 10 to 60% of itself, and typically moves a centre by 0.1 eV, or by 0.3 for an early metal's d and 0.7 for a metal's p."}, "notes": ["Our DFT code projects the states on free atoms' orbitals, made orthogonal by Löwdin's method, and our own script averages over energy, so counts and shares are approximate.", "A shell's centre is the mean energy of the middle 80% of its filled states, over all its element's atoms, and its marks are the means around their 10% and 90% points. Its count includes its share of the bonds, so a formally empty shell has one too.", "Energies are from the valence-band top, and states are counted down to −17 eV. A shell may have gaps between its marks, so its centre is a mean and needn't be a level. Weight in a distant band can pull a mark far out, and the centre too.", "The shares of the highest filled and the lowest empty state are means over any states that are degenerate with them. Those within 0.3 eV can differ, since a flatter band nearby can outweigh that state.", "The rest of the states lies in shells that aren't named, such as most elements' outer s, or in no orbital, as between the atoms. Most metals' empty p shells aren't projected on, so their neighbours' counts and shares take in part of that weight.", "The empty d shells of Ba and Sr are projected on for the shares, and not for the counts.", "The d shells of Ba and Sr are wide enough to take in part of the neighbours' states, so their weight in the filled states can be too high.", "These states are calculated without spin–orbit coupling, which would split Ba 5p, Bi 6p and Se 4p, and could mix or swap the make-up of the band edges.", "The remaining notes are on the crystal's structure and ground state.", "The ground state's band edges weren't searched for again with spin–orbit coupling, so its gap with that may be too wide. The ground state's two gaps alone don't show whether spin–orbit coupling has inverted the bands.", "Without spin–orbit coupling, the gap in r²SCAN+rVV10 of a compound of Pb, Bi or Po can be far wider than the real one, as it is in PbTe and Bi₂Te₃.", "With spin–orbit coupling a gap in r²SCAN+rVV10 is usually too narrow, unless the bands are inverted, so it needn't be nearer the real one than the gap without."], "structure": {"cell": {"a": 17.352, "b": 4.278, "c": 18.722, "beta": 90.74}, "sites": [["Ba", "2e", 0.0178, 0.25, 0.3445], ["Ba", "2e", 0.232, 0.25, 0.1776], ["Ba", "2e", 0.7531, 0.25, 0.2659], ["Sr", "2e", 0.4871, 0.25, 0.2471], ["Bi", "2e", 0.1731, 0.25, 0.5248], ["Bi", "2e", 0.3964, 0.25, 0.9804], ["Bi", "2e", 0.4184, 0.25, 0.5771], ["Bi", "2e", 0.6716, 0.25, 0.6181], ["Bi", "2e", 0.8109, 0.25, 0.0436], ["Bi", "2e", 0.9906, 0.25, 0.8836], ["Se", "2e", 0.1049, 0.25, 0.0346], ["Se", "2e", 0.1251, 0.25, 0.6641], ["Se", "2e", 0.2235, 0.25, 0.364], ["Se", "2e", 0.2664, 0.25, 0.8768], ["Se", "2e", 0.3908, 0.25, 0.7208], ["Se", "2e", 0.4607, 0.25, 0.4109], ["Se", "2e", 0.5207, 0.25, 0.0884], ["Se", "2e", 0.6388, 0.25, 0.7603], ["Se", "2e", 0.6898, 0.25, 0.9416], ["Se", "2e", 0.696, 0.25, 0.4451], ["Se", "2e", 0.8967, 0.25, 0.7667], ["Se", "2e", 0.921, 0.25, 0.1721], ["Se", "2e", 0.9259, 0.25, 0.5136]], "relaxed_in": "r²SCAN+rVV10", "starting_structure": "a guess, made by putting other elements into another crystal's structure, and relaxing or resizing it with learned potentials"}, "values": {"filled_shells": {"Ba 5p": {"electrons_per_atom": 6.0, "centre_eV": -12.62, "lower_mark_eV": -13.3, "upper_mark_eV": -11.8}, "Bi 6s": {"electrons_per_atom": 2.0, "centre_eV": -10.35, "lower_mark_eV": -13.5, "upper_mark_eV": -4.0}, "Bi 6p": {"electrons_per_atom": 2.3, "centre_eV": null, "lower_mark_eV": null, "upper_mark_eV": -1.9}, "Se 4p": {"electrons_per_atom": 4.8, "centre_eV": -2.04, "lower_mark_eV": -4.3, "upper_mark_eV": -0.8}}, "shares_within_0.3_eV_of_the_valence_band_top_percent": {"Se 4p": 80, "Bi 6s": 9, "Bi 6p": 6, "Ba 5d": 1, "Sr 4d": 1, "the rest": 3}, "shares_within_0.3_eV_of_the_conduction_band_bottom_percent": {"Bi 6p": 64, "Se 4p": 17, "Ba 5d": 3, "Bi 6s": 1, "the rest": 14}, "shares_of_the_highest_filled_state_percent": {"Se 4p": 77, "Bi 6s": 9, "Bi 6p": 8, "Ba 5d": 1, "Sr 4d": 1, "the rest": 4}, "shares_of_the_lowest_empty_state_percent": {"Bi 6p": 69, "Se 4p": 10, "Ba 5d": 3, "Bi 6s": 1, "the rest": 16}}, "ground_state": {"method": "r²SCAN+rVV10", "program": "our DFT code", "energy_above_hull_meV_per_atom": 0, "magnetic_order": "none"}, "notes_on_the_results": {"notes": ["Part of Bi 6p lies far down, among the s bands, which pull its lower mark down to −10.7 eV, and can pull its centre too, which comes out at −3.86 eV, so neither is given as a value.", "The highest energy at which Ba 5p holds most of the states is −12.47 eV, with no empty range between that and the next filled states."]}, "run_times": {"this_property": ["Our DFT code, r²SCAN+rVV10 single point with density of states, 2 runs (46 atoms, 63 k-points, 156-point k-mesh for the density of states): 15 to 16 min each on 16 vCPUs (Intel Xeon).", "Of these, the runs added for the analysis of the shells (methods run: r²SCAN+rVV10) used 4.3 vCPU-hours.", "Of these, the runs added for the analysis of the band edges (methods run: r²SCAN+rVV10) used 4.0 vCPU-hours.", "A calculation may also rest on runs that weren't added for it."]}}